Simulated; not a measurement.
{"formula": "LaNiNb2N4", "space_group": "Cmcm", "property": "plasma frequency and Fermi velocity", "method": {"name": "r²SCAN", "program": "The DFT code and BoltzTraP2 26.3.1", "known_error": "In our tests on 28 metals, its plasma frequencies missed the measured ones by 13% in the median and were mostly too high, most of all in the magnets Fe and FeSn, at 1.7 and 2.6 times the measured."}, "notes": ["BoltzTraP2 interpolated the bands from 513 irreducible k-points. The sums over the Fermi surface are at 300 K, without spin–orbit coupling. The plasma frequency is Drude's, unscreened. All electrons are taken to have one mean free path λ, which isn't calculated. Correlations that make electrons heavier are left out."], "caution": "Some of these results are doubtful; see the notes after them.", "values": {"plasma_frequency_eV": 2.14, "rms_fermi_velocity_1e5_m_per_s": 4.47, "resistivity_times_mean_free_path_1e-16_ohm_m2": 50.6, "lowest_plasma_frequency_eV": 0.54, "highest_plasma_frequency_eV": 3.6, "resistivity_times_mean_free_path_along_best_axis_1e-16_ohm_m2": 18.6, "resistivity_times_mean_free_path_along_worst_axis_1e-16_ohm_m2": 432}, "structure": {"cell": {"a": 3.239, "b": 10.733, "c": 10.805}, "sites": [["La", "4c", 0, 0.1039, 0.25], ["Ni", "4c", 0, 0.8357, 0.25], ["Nb", "8f", 0, 0.3687, 0.0563], ["N", "4a", 0, 0, 0], ["N", "4c", 0, 0.4386, 0.25], ["N", "8f", 0, 0.2703, 0.6068]], "relaxed_in": "r²SCAN", "starting_structure": "a calculated one from the Alexandria database"}, "ground_state": {"method": "r²SCAN", "program": "dft", "energy_above_hull_meV_per_atom": 65, "magnetic_order": "none"}, "notes_on_the_results": {"notes": ["The plasma frequency is 3.60 eV along a, 0.74 along b and 0.54 along c, with a root mean square of 2.14. On their own k-mesh, these sums have 0.10 states per eV and atom at the Fermi level.", "The resistivity times λ is 18.6 × 10⁻¹⁶ Ω m² along a, 322 along b and 432 along c, with a harmonic mean of 50.6.", "Its free electrons move almost only along one direction. Such a metal often opens a gap by a Peierls distortion, which needs a larger cell or less symmetry than the relaxation allows."]}, "run_times": {"this_property": ["r²SCAN single point with band energies, 5 runs (16 atoms, 240 k-points): from 6 s (bands at 96 k-points) to 35 s (bands at 320 k-points) on 16 vCPUs, summing to 86 s.", "BoltzTraP2, band interpolation and Boltzmann transport, 3 runs (16 atoms, 6 bands): from 3 s (96 irreducible k-points) to 5 s (513 irreducible k-points) on 4 vCPUs (AMD EPYC), summing to 11 s.", "Together these used 24 vCPU-minutes."]}}